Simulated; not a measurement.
{"formula": "La2RhPt3As4", "space_group": "P-4m2", "property": "relaxed structure and formation energy", "method": {"name": "r²SCAN", "program": "our DFT code", "known_error": "On compounds other than oxides and halides in our tests, it missed measured formation enthalpies by 0.06 eV per atom and volumes by 1.6% on average. Its competing phases and elements may have used any of our builds. Put on one zero, their energies agreed within 0.13 meV per atom in nine of ten, but about one magnetic run in fifty ended in another state."}, "notes": ["A learned potential took the relaxation's first steps, and DFT finished it. No distortion of lower symmetry was looked for, except any that an order of spins or orbitals brings, so the crystal may be unstable against one.", "The values with spin–orbit coupling rest on a further run, with no atom moved. All the others leave it out. In our tests on six compounds, our DFT code and VASP differed by 0.01 eV per atom on average in the coupling's effect on the formation energy.", "The hull is built from a list of measured and predicted phases of these elements, in the same method. Most of those were relaxed by a learned potential and then loosely by DFT, which in a few left the potential's cell as it was.", "In our tests the cohesive energies of 22 transition metals missed by 0.4 eV per atom on average, and a compound carries its elements' errors in proportion.", "The states at the Fermi level are averaged over about 0.1 eV.", "A label such as Pt1 counts that element's sites, in the structure's order.", "The formation energy is relative to double hcp La, fcc Rh, fcc Pt and black As (not its usual form).", "Our list of phases has no other structure of this formula, so none was compared."], "structure": {"cell": {"a": 4.444, "c": 9.882}, "sites": [["La", "2g", 0, 0.5, 0.2479], ["Rh", "1a", 0, 0, 0], ["Pt", "1b", 0.5, 0.5, 0], ["Pt", "2g", 0, 0.5, 0.6189], ["As", "1c", 0.5, 0.5, 0.5], ["As", "1d", 0, 0, 0.5], ["As", "2g", 0, 0.5, 0.871]], "relaxed_in": "r²SCAN", "before_relaxation": {"source": "a calculated one from the Alexandria database", "space_group": "P-4m2", "cell": {"a": 4.456, "c": 9.997}, "sites": [["La", "2g", 0, 0.5, 0.2479], ["Rh", "1a", 0, 0, 0], ["Pt", "1b", 0.5, 0.5, 0], ["Pt", "2g", 0, 0.5, 0.6209], ["As", "1c", 0.5, 0.5, 0.5], ["As", "1d", 0, 0, 0.5], ["As", "2g", 0, 0.5, 0.8708]]}}, "values": {"formation_energy_eV_per_atom": -1.026, "energy_above_hull_meV_per_atom": 79, "cohesive_energy_eV_per_atom": 5.21, "band_gap_eV": 0.0, "states_at_fermi_level_per_eV_per_atom": 0.37, "unenhanced_sommerfeld_coefficient_mJ_per_K2_per_mol_of_atoms": 0.87, "density_g_per_cm3": 10.77, "volume_Å3_per_atom": 19.52, "magnetic_order": "none", "formation_energy_with_spin_orbit_eV_per_atom": -1.011, "band_gap_with_spin_orbit_eV": 0.0, "states_at_fermi_level_with_spin_orbit_per_eV_per_atom": 0.38, "dimensions_of_bonding": 3, "is_polar": false, "nearest_neighbours_Å": {"Pt–As": 2.49, "Rh–As": 2.56, "La–Rh": 3.31}, "neighbours": {"La": "2 Rh at 3.31 Å, 6 Pt (2 at 3.31 and 4 at 3.41 Å) and 8 As (4 at 3.34 and 4 at 3.36 Å) [1 more As at 3.72 Å]", "Rh": "4 As at 2.56 Å, 4 Pt at 3.14 Å and 4 La at 3.31 Å [RhAs₄ tetrahedron, angles 104 to 120°]", "Pt1": "4 As at 2.56 Å, 4 Rh at 3.14 Å and 4 La at 3.31 Å [PtAs₄ tetrahedron, angles 104 to 120°]", "Pt2": "5 As (1 at 2.49 and 4 at 2.51 Å) and 4 La at 3.41 Å [distorted PtAs₅ square pyramid]", "As1 and As2": "4 Pt at 2.51 Å and 4 La at 3.34 Å", "As3": "3 Pt (1 at 2.49 and 2 at 2.56 Å), 2 Rh at 2.56 Å and 4 La at 3.36 Å"}, "shortest_distances_of_other_pairs_Å": {"Pt–Pt": 3.92}, "lowest_mixture_of_other_formulas": [{"formula": "LaPtAs", "space_group": "P6_3/mmc", "share_of_atoms": 0.577, "formation_energy_eV_per_atom": -1.473, "structure_is_by_analogy": true}, {"formula": "PtAs2", "space_group": "Pa-3", "share_of_atoms": 0.231, "formation_energy_eV_per_atom": -0.592, "structure_is_from": "the Materials Project"}, {"formula": "Rh2As", "space_group": "Fm-3m", "share_of_atoms": 0.15, "formation_energy_eV_per_atom": -0.525, "structure_is_from": "the Materials Project"}, {"formula": "La2Pt8As", "space_group": "Amm2", "share_of_atoms": 0.042, "formation_energy_eV_per_atom": -0.944, "structure_is_by_analogy": true}], "energy_above_that_mixture_meV_per_atom": 79}, "notes_on_the_results": {"notes": ["Through its 8 As, La shares faces with 4 La and 5 Pt, edges with 4 La, 2 Rh and 2 Pt, and corners with 4 La, 4 Rh and 8 Pt. Through its 4 As, Rh shares edges with 4 La and 4 Pt, and corners with 8 La, 4 Rh (Rh–As–Rh 120°) and 4 Pt. Through its 4 As, Pt1 shares edges with 4 La and 4 Rh, and corners with 8 La and 8 Pt (Pt–As–Pt 120°). Through its 5 As, Pt2 shares faces with 5 La, edges with 4 Pt, and corners with 4 La, 2 Rh and 6 Pt (Pt–As–Pt 120 to 124°).", "No lower state came from starting with parallel or opposed spins."]}, "run_times": {"relaxation_and_ground_state": ["The learned potential PET-MAD, first guess at the structure, which DFT may not use (10 atoms): 9 s on 4 vCPUs (AMD EPYC).", "Our DFT code, r²SCAN single point, 9 runs (10 atoms): from 14 s (192 k-points, light settings) to 37 s (192 k-points, spin-polarised, light settings) on 4 vCPUs (AMD EPYC), summing to 3.5 min.", "Our DFT code, r²SCAN single point, 3 runs (20 atoms, spin-polarised, light settings): from 25 s (98 k-points) to 40 s (100 k-points) on 16 vCPUs (AMD EPYC), summing to 1.7 min.", "Our DFT code, r²SCAN relaxation (10 atoms, 192 k-points, 5 steps): 31 s on 4 vCPUs (AMD EPYC).", "Our DFT code, r²SCAN relaxation (10 atoms, 486 k-points, 4 steps): 19 s on 16 vCPUs (AMD EPYC).", "Our DFT code, r²SCAN single point with band energies (10 atoms, 256 k-points, bands at 126 k-points): 13 s on 16 vCPUs (AMD EPYC).", "Our DFT code, r²SCAN single point with density of states (10 atoms, 147 k-points, 1,176-point k-mesh for the density of states): 14 s on 16 vCPUs (AMD EPYC).", "Our DFT code, r²SCAN+SOC single point with density of states (10 atoms, 147 k-points, 1,176-point k-mesh for the density of states): 49 s on 16 vCPUs (AMD EPYC).", "Together these used 69 vCPU-minutes."]}}